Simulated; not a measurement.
{"formula": "LuCl3", "space_group": "R-3", "property": "spin–orbit splittings at the band edges", "method": {"name": "r²SCAN with spin–orbit coupling", "program": "dft", "known_error": "In our tests on 11 semiconductors with no atom heavier than tellurium, r²SCAN's split-off energies were typically 5% under the measured ones (in Carrier and Wei, arXiv:cond-mat/0403409), while its gaps are usually too narrow, and its spin splittings have had only one test against measurement (Sakano et al., arXiv:1205.3005)."}, "notes": ["The bands, and so the gap, were made self-consistent with spin–orbit coupling, with no atom moved.", "The crystal has an inversion, which with time reversal keeps every level twofold, so no band's spins are split.", "Coordinates of k are in the reciprocal axes of the conventional cell.", "The remaining notes are on the crystal's structure and ground state.", "The gap of a halide in r²SCAN+rVV10 is typically 25 to 35% too narrow, by our tests."], "structure": {"cell": {"a": 6.627, "c": 17.733}, "sites": [["Lu", "6c", 0, 0, 0.1666], ["Cl", "18f", -0.0004, 0.3563, 0.5819]], "relaxed_in": "r²SCAN+rVV10", "starting_structure": "a calculated one from the Alexandria database"}, "values": {"r²SCAN_gap_without_the_coupling_eV": 5.36, "r²SCAN_gap_with_the_coupling_eV": 5.32, "valence_top_at": "Γ", "conduction_bottom_at": "zone-boundary point k = (0, 0.5, 1)", "valence_spin_splitting_meV": 0, "valence_spin_splitting_coefficient_α_eV_Å": 0, "conduction_spin_splitting_meV": 0, "conduction_spin_splitting_coefficient_α_eV_Å": 0}, "ground_state": {"method": "r²SCAN+rVV10", "program": "dft", "energy_above_hull_meV_per_atom": 0, "magnetic_order": "none"}, "notes_on_the_results": {"notes": ["Without the coupling, neither edge is a threefold level that lies clear of the other bands, so no split-off energy is given."]}, "run_times": {"this_property": ["r²SCAN single point, 2 runs (8 atoms): 7 s (50 k-points) and 13 s (6×6×6 k-mesh) on 4 vCPUs (Intel Xeon).", "r²SCAN single point with band energies, 2 runs (8 atoms, 50 k-points): 9 s (bands at 11 k-points) and 16 s (bands at 68 k-points) on 4 vCPUs (Intel Xeon).", "r²SCAN+SOC single point with band energies (8 atoms, 50 k-points, with a search for the band edges over many further k-points): 27 s on 16 vCPUs (Intel Xeon).", "Together these used 10 vCPU-minutes."]}}